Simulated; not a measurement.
{"formula": "Cs3USe4", "space_group": "P2/c", "property": "refractive index and optical absorption", "method": {"name": "r²SCAN+rVV10 by independent particles, moved to HSE06's gap, without excitons, local fields, phonons or spin–orbit coupling", "program": "dft", "known_error": "We have no test on magnets, and in our tests on 54 other crystals with direct gaps over 1.2 eV, it missed the refractive index measured below the gap by 3% on average."}, "notes": ["In a magnet one shift for all transitions is crude, and those within an ion's own shell, which colour many such crystals, are missing. With uranium, spin–orbit coupling could lower the edge by anything from almost nothing to about 1.2 eV, and no value from this spectrum is corrected for that. If p, d or f levels of uranium form a band edge, spin–orbit coupling mixes them, which can brighten a weak or forbidden transition, though not one that parity forbids, and can shrink the spread between polarisations. r²SCAN+rVV10 misplaces the f levels of uranium, so the transitions from or to them are unreliable.", "Spin–orbit coupling, which is left out, splits a partly filled f shell, and may change the gap and this spectrum markedly.", "The onsets share the error of HSE06's gap. We have no test on such magnets, and in our tests on four magnetic dioxides of actinides HSE06 missed the measured gap by 0.3 eV on average.", "The remaining notes are on the crystal's structure and ground state.", "A partly filled 5f shell has several states in r²SCAN, and a calculation can end in one that is up to 0.1 eV per atom above the lowest, with another gap and another ranking of the magnetic orders.", "The ground state's moments on uranium are the spins alone, without the orbital moments that spin–orbit coupling brings. The real moments on uranium, and their order, may be quite different, or they may vanish.", "r²SCAN puts the filled 5f levels of uranium too high and the empty ones too low, so the real gap may be much wider than r²SCAN's.", "With spin–orbit coupling a gap in r²SCAN+rVV10 is usually too narrow, so it needn't be nearer the real one than the gap without.", "r²SCAN+rVV10 can choose the wrong magnetic order, or give one to a crystal that really has none."], "caution": "Some of these results are doubtful; see the notes after them.", "structure": {"cell": {"a": 8.707, "b": 9.75, "c": 7.63, "beta": 108.41}, "sites": [["Cs", "2e", 0, 0.0979, 0.25], ["Cs", "2e", 0, 0.6051, 0.25], ["Cs", "2f", 0.5, 0.3953, 0.25], ["U", "2f", 0.5, 0.89, 0.25], ["Se", "4g", 0.2893, 0.3008, 0.5582], ["Se", "4g", 0.3264, 0.097, 0.007]], "relaxed_in": "r²SCAN+rVV10", "starting_structure": "a guess, made by putting other elements into another crystal's structure, and relaxing or resizing it with learned potentials"}, "values": {"refractive_index_at_long_wavelengths": 2.22, "electronic_permittivity": 4.94, "refractive_index_at_589_nm": 2.56, "refractive_index_at_589_nm_by_polarisation": {"at 3° from a": 2.44, "along b": 2.49, "nearly perpendicular to the ab plane": 2.73}, "birefringence_at_long_wavelengths": 0.112, "birefringence_at_589_nm": 0.291, "abbe_number": null, "onset_of_direct_absorption_at_1_per_μm_eV": 2.15, "onset_above_band_gap_eV": 0.17, "onset_of_direct_absorption_at_10_per_μm_eV": 2.49, "direct_absorption_at_589_nm_per_μm": 0.77, "efficiency_of_an_ideal_solar_cell_0.5_μm_thick_by_direct_absorption_percent": 19.4}, "ground_state": {"method": "r²SCAN+rVV10", "program": "dft", "energy_above_hull_meV_per_atom": 0, "magnetic_order": "antiferromagnetic"}, "notes_on_the_results": {"notes": ["Every transition is moved up by 0.83 eV, which makes the least direct gap 2.01 eV, as in HSE06. The band gap in HSE06 is 1.98 eV, and without phonons nothing is absorbed between the two.", "The transition across r²SCAN+rVV10's least direct gap is forbidden or nearly so: its Kane energy 2|p|²/m is under 0.01 eV. The first transition at that point whose mean Kane energy is 1 eV or more lies 2.51 eV higher.", "Some polarisation reaches 1 per μm at 2.03 eV, and at 2.18 eV all of them do, a spread of 0.15 eV. The first polarisation lies along b and the last at 29° from a, 90° apart. In between, the strongest absorption falls back to 1.1 per μm, at 2.09 eV.", "Up to 9 eV, the mean ε₂, smoothed by 0.1 eV, has 5 peaks, of which the lowest in energy and the most prominent are 3.2 at 3.0 eV, 4.9 at 4.9 eV, 4.0 at 5.9 eV and 4.2 at 7.6 eV.", "Light of 589 nm lies above the direct gap, so the index there is the real part of a complex one, which we haven't tested and which can change fast with the wavelength. The mean index rises by 0.3301 from 656 to 486 nm, for an Abbe number of 4.7, which doesn't count, since the crystal absorbs at or near those wavelengths.", "Sunlight (AM1.5G) offers 15.1 mA/cm² above the band gap of 1.98 eV, of which a film 500 nm thick on a mirror, with no reflection at its front, absorbs 12.6. With only the radiative loss of a perfect absorber with that gap, a film's efficiency would be 19.4%.", "The remaining notes are on the crystal's structure and ground state.", "The ground state's band edges weren't searched for again with spin–orbit coupling, so its gap with that may be too wide."]}, "run_times": {"this_property": ["HSE06 single point with band energies, 2 runs (32 atoms, 4 k-points, bands at 8 k-points, spin-polarised): 33 to 39 min each on 32 vCPUs (Intel Xeon).", "PBEsol+U single point, 2 runs (32 atoms, 4 k-points, spin-polarised): 1.9 to 3.0 min each on 4 vCPUs (Intel Xeon).", "PBEsol+U search for the lowest filling of the orbitals (32 atoms, 4 k-points, spin-polarised, light settings): 2.5 min on 16 vCPUs (Intel Xeon).", "r²SCAN+rVV10 single point with independent-particle optics, 2 runs (32 atoms, 36 k-points, spin-polarised): 2.8 min (1 k-point for the optics, 103 empty bands) and 2.0 h (253 empty bands, k·p interpolation between the k-points) on 16 vCPUs (Intel Xeon).", "Together these used 72 vCPU-hours."]}}